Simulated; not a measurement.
{"formula": "PtCu2Zn3", "space_group": "P-3m1", "property": "optical response and colour of a metal", "method": {"name": "r²SCAN", "program": "dft", "known_error": "In our tests on 21 metals, its reflectance near 633 nm missed the measured one by 4 percentage points in the median, but by 19 to 28 in copper, TiN and AuAl₂, and in an earlier test by 38 in VN."}, "notes": ["The spectrum is that of independent particles, without local fields or spin–orbit coupling. The free electrons' damping isn't calculated, but taken as 0.1 eV. The transitions between bands are smeared by 0.1 eV, and their lifetimes, which would smooth peaks and dips, are left out.", "A reflectance is a flat surface's at normal incidence, and the colour is that of its mirror reflection in daylight. They and ε are means over polarisations. The film is free-standing and has that mean ε, and the sunlight is AM1.5G. The sphere is far smaller than the wavelength, and a value for a range is a mean over photon energy.", "r²SCAN puts the filled d bands of Cu too high, so any transitions from them begin too low, in a true metal by some tenths of an eV.", "The lowest plasmon is taken as the first energy at which ε₁ rises through zero with an ε₂ under 2, or under 5 if that zero is sharp. The strongest peak of energy loss can lie far higher. Over 8 eV ε₁ often grazes zero, so the plasmon can be many eV wide, and another zero could have counted. Its energy hasn't been tested against measurement."], "structure": {"cell": {"a": 4.198, "c": 10.328}, "sites": [["Pt", "2d", "1/3", "2/3", 0.1701], ["Cu", "1a", 0, 0, 0], ["Cu", "1b", 0, 0, 0.5], ["Cu", "2d", "1/3", "2/3", 0.6662], ["Zn", "2c", 0, 0, 0.256], ["Zn", "2d", "1/3", "2/3", 0.4233], ["Zn", "2d", "1/3", "2/3", 0.9184]], "relaxed_in": "r²SCAN", "starting_structure": "a calculated one from the Alexandria database"}, "values": {"unscreened_plasma_energy_of_free_electrons_eV": 7.87, "least_unscreened_plasma_energy_over_polarisations_eV": 7.67, "polarisation_of_plasmon_and_onset": "none, as they are those of the mean ε", "lowest_plasmon_eV": 13.61, "interband_onset_eV": null, "reflectance_percent": {"450 nm": 45, "550 nm": 74, "633 nm": 89, "650 nm": 90}, "permittivity_at_633_nm": {"ε1": -15, "ε2": 3.9}, "interband_ε2": {"0.5 eV": 106, "0.75 eV": 33, "1 eV": 14, "1.25 eV": 9.1, "1.5 eV": 6.2, "2 eV": 2.9, "3 eV": 6.8, "5 eV": 6.2}, "plasmonic_quality_−ε1/ε2_at_633_nm": 4.0, "colour_CIELAB": {"L*": 89, "a*": 4, "b*": 27, "C*": 27}, "sunlight_absorbed_by_an_opaque_piece_percent": 19, "daylight_through_a_10_nm_film_percent": 53, "width_of_hyperbolic_range_eV": 0.0, "absorption_of_a_small_sphere_in_water_um2_per_um3": {"400 to 700 nm": 31, "700 to 1350 nm": 1.1}, "mean_interband_ε2_from_800_to_2500_nm": 25}, "ground_state": {"method": "r²SCAN", "program": "dft", "energy_above_hull_meV_per_atom": 21, "magnetic_order": "none"}, "notes_on_the_results": {"notes": ["The free electrons' plasma energy is 7.87 eV (8.0 across c and 7.7 along c). With the transitions between bands, the lowest plasmon lies at 13.61 eV, where the mean ε₁ rises through zero and ε₂, with the free electrons' part, is 1.4.", "Up to 8 eV, the mean ε₂ of the transitions between bands has a local peak of 8.8 at 4.4 eV. It is already over 1 at 0.3 eV, the lowest energy that is looked at, so no onset is given. A clear window, in which it stays under 1 just above the plasmon, is looked for only where the plasmon lies under 5 eV.", "At 633 nm, depending on the polarisation, it reflects 88% across c and 91% along c, a contrast of 2 points by the unrounded values.", "Between 0.5 and 5 eV, a small sphere of it in water absorbs with its most prominent peak at 2.51 eV, where its cross-section for each volume is 52 μm² per μm³ and ε is −4.3 + 3.8i for the polarisation that absorbs most. By 5 eV that cross-section has risen further, to 84. The sphere's plasmon needs ε₁ near −3.5 and a small ε₂.", "From 2.95 eV to 3.53 eV, ε₁ is negative for one polarisation and positive for another, and that is the widest of several such stretches. But to count as hyperbolic it has to be larger in size than ε₂ in both, and no such range is 0.05 eV wide. Within that stretch it comes nearest at 3.07 eV, where ε is −1.8 + 7.8i across c and 1.4 + 6.2i along c."]}, "run_times": {"this_property": ["r²SCAN single point with independent-particle optics (12 atoms, 540 k-points, 155 bands, k·p interpolation between the k-points): 1.8 min on 4 vCPUs (AMD EPYC)."]}}